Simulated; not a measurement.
{"formula": "RbNaTiO3", "space_group": "C2/c", "property": "lattice thermal conductivity", "of": {"temperature_K": 600}, "method": {"name": "the phonons' Boltzmann equation with three-phonon, four-phonon and isotope scattering, and wave-like tunnelling between branches, on forces from r²SCAN", "program": "The DFT code, phono3py 4.13 and FourPhonon 1.3, with our own scripts for the force constants", "known_error": "In our test of r²SCAN near 300 K on 7 crystals with such strongly damped phonons, it was typically a factor of 1.4 from the measured value, and mostly too low."}, "notes": ["The crystal is taken as perfectly ordered, and any mixing of its elements on one kind of site, as in a solid solution, would usually lower the conductivity, and greatly if their masses differ widely.", "The conductivity is a mean over directions, for the perfect lattice as it is at 0 K, whether or not that survives to this temperature.", "The force constants were fitted to the forces in 118 randomly displaced supercells, with Born charges found by perturbation theory with r²SCAN.", "The strongest bonds set the cubic forces' share, which says little of a loosely held atom.", "The carriers' medians are weighted by the heat that each mode carries, and that of the free path needn't be the product of the other two. These medians follow whichever modes still carry the heat, so more scattering can raise them.", "The carriers' speed along a direction is only its part that way, and the figures that name no direction are of the mean.", "Branches are counted from the lowest at each wavevector.", "The phonons' mesh has 810 wavevectors, and a listed mode's share of the heat is that of all its equivalent wavevectors together. The modes nearest Γ also stand for the longer waves that the mesh misses, so their shares, and those of the lowest frequencies, depend on the mesh. The four-phonon rates are sampled at random, so the lifetime and share of a mode that is scattered mostly that way can be far off.", "Tunnelling between branches is in the conductivity, and is left out of the shares of the heat and of the medians.", "An element's sites are numbered in the order in which the structure lists them.", "Wavevectors q are in the reciprocal axes of the conventional cell.", "The remaining notes are on the crystal's structure and ground state.", "In a wide-gap oxide of Ti, V, Nb, Ta, Mo or W, the gap in r²SCAN is typically 0 to 15% below the measured edge of absorption, by our tests."], "caution": "Some of these results are doubtful; see the notes after them.", "structure": {"cell": {"a": 5.879, "b": 10.965, "c": 5.54, "beta": 92.3}, "sites": [["Rb", "4e", 0, 0.2326, 0.25], ["Na", "4e", 0, 0.9244, 0.25], ["Ti", "4e", 0, 0.5517, 0.25], ["O", "4e", 0, 0.7118, 0.25], ["O", "8f", 0.2146, 0.4924, 0.4985]], "relaxed_in": "r²SCAN", "starting_structure": "a calculated one from the Materials Project"}, "values": {"conductivity_W_per_m_K": 2.3, "conductivity_by_axis_W_per_m_K": {"a": 1.7, "b": 1.5, "c": 3.9}, "isotopically_pure_conductivity_W_per_m_K": 2.3, "conductivity_in_100_nm_grains_W_per_m_K": 2.2, "conductivity_by_axis_within_one_100_nm_grain_W_per_m_K": {"a": 1.6, "b": 1.3, "c": 3.6}, "frequency_below_which_heat_is_carried_in_100_nm_grains_cm-1": {"50%": 110, "90%": 522}, "percent_of_heat_by_the_lowest_three_branches_in_100_nm_grains": 35, "lattice_thermal_diffusivity_mm2_per_s": 0.9, "isochoric_heat_capacity_MJ_per_m3_K": 2.61, "heat_carriers": {"median_free_path_nm": 2.9, "median_speed_km_per_s": 2.9, "median_lifetime_ps": 1.3, "percent_of_heat_capacity_that_carries_half_the_heat": 4.4}, "heat_carriers_along_the_best_direction": {"median_speed_km_per_s": 3.2, "median_lifetime_ps": 0.51, "percent_of_heat_capacity_that_carries_half_the_heat": 2.7}, "heat_carriers_along_the_worst_direction": {"median_speed_km_per_s": 2.2, "median_lifetime_ps": 2.9, "percent_of_heat_capacity_that_carries_half_the_heat": 0.53}, "frequency_below_which_heat_is_carried_cm-1": {"50%": 95, "90%": 512}, "percent_of_heat_by_frequency_cm-1": {"0 to 100": 51, "100 to 200": 14, "200 to 300": 5, "300 to 400": 10, "400 to 500": 9, "500 to 600": 6, "over 600": 5}, "percent_of_heat_by_branch": {"1": 14, "2": 17, "3": 6, "4": 9, "5": 3, "6": 2, "7 to 36": 49}, "modes_that_carry_the_most_heat": [{"branch": 4, "at": "q = (0, 0, 1/9)", "equivalent_wavevectors": 2, "frequency_cm-1": 49, "speed_km_per_s": 6.4, "lifetime_ps": 6.6, "percent_of_heat": 1.6}, {"branch": 2, "at": "q = (0, 0, 1/9)", "equivalent_wavevectors": 2, "frequency_cm-1": 19, "speed_km_per_s": 2.9, "lifetime_ps": 27, "percent_of_heat": 1.4}, {"branch": 2, "at": "q = (0, 1/5, 0)", "equivalent_wavevectors": 2, "frequency_cm-1": 16, "speed_km_per_s": 2.7, "lifetime_ps": 35, "percent_of_heat": 1.4}, {"branch": 4, "at": "q = (0, 1/5, 1/9)", "equivalent_wavevectors": 4, "frequency_cm-1": 54, "speed_km_per_s": 5.6, "lifetime_ps": 4.2, "percent_of_heat": 1.3}, {"branch": 2, "at": "q = (0, 1/5, 1/9)", "equivalent_wavevectors": 4, "frequency_cm-1": 31, "speed_km_per_s": 3.3, "lifetime_ps": 11, "percent_of_heat": 1.2}, {"branch": 3, "at": "q = (0, 1/5, 0)", "equivalent_wavevectors": 2, "frequency_cm-1": 31, "speed_km_per_s": 4.9, "lifetime_ps": 9.1, "percent_of_heat": 1.2}, {"branch": 4, "at": "q = (1/9, 0, 1/9)", "equivalent_wavevectors": 2, "frequency_cm-1": 48, "speed_km_per_s": 6.2, "lifetime_ps": 6.2, "percent_of_heat": 1.1}, {"branch": 2, "at": "q = (1/9, 1/5, 0)", "equivalent_wavevectors": 4, "frequency_cm-1": 28, "speed_km_per_s": 3.3, "lifetime_ps": 11, "percent_of_heat": 1.1}], "heat_capacity_weighted_anharmonic_linewidth_percent_of_frequency": 6.2, "cubic_forces_at_classical_thermal_displacements_percent_of_harmonic": 24, "four_phonon_percent_of_heat_carrying_phonons_scattering": 26, "tunnelling_percent_of_conductivity": 19}, "ground_state": {"method": "r²SCAN", "program": "dft", "energy_above_hull_meV_per_atom": 0, "magnetic_order": "none"}, "notes_on_the_results": {"notes": ["The conductivity would be 35% higher without four-phonon scattering, and 2% lower in the relaxation-time approximation.", "Our own correction for the longest sound waves, which phono3py's mesh samples poorly, gives 6% of the conductivity.", "The grains' walls are taken to scatter every phonon. The conductivity in grains includes 0.45 W/(m K) of tunnelling, which was calculated again with the walls' scattering added to the modes' widths. The values by axis within one grain include tunnelling.", "Tunnelling isn't calculated again for the mean values without four-phonon scattering and with one isotope of each element, but is held at 0.45 W/(m K).", "By the fitted force constants, the lowest optical mode at Γ is 36 cm⁻¹, moving the atoms mostly along a, with 55% of its kinetic energy on Rb and 36% on O (18% on O1 and 18% on O2); and the lowest mode of the waves that double the cell, at q = (0, 0, 1/2), is 25 cm⁻¹, moving the atoms mostly along a, with 55% of its kinetic energy on Rb, 27% on O (14% on O2 and 13% on O1) and 13% on Ti. Under 40 cm⁻¹ the fit can be off by tens of cm⁻¹, and can hide a weak instability. A mode can be low because its atoms are heavy, so these shares needn't show which atom is held most loosely.", "At 600 K its phonons are strongly damped. Heat then also shifts their frequencies, which is left out, and can change the value by a third or more.", "A separate calculation of its harmonic spectrum, by frozen waves, found no imaginary mode at its own wavevectors."]}, "run_times": {"this_property": ["Drawing of randomly displaced supercells: 2 s on 4 vCPUs (AMD EPYC).", "r²SCAN single point, 38 runs: from 9 s (48 atoms, 2×2×2 k-mesh) to 16 s (60 atoms, 2×2×2 k-mesh) on 16 vCPUs (AMD EPYC), summing to 7.4 min.", "r²SCAN single point, 84 runs: from 10 s (36 atoms, 4 k-points) to 34 s (60 atoms, 4 k-points) on 4 vCPUs, summing to 27 min.", "r²SCAN DFPT permittivity and Born charges with their ground state (12 atoms, 60 k-points, further k-points of its own for the field's response): 8 s on 16 vCPUs (AMD EPYC).", "phono3py and FourPhonon, phonon Boltzmann transport with three-phonon scattering and randomly sampled four-phonon processes, after a fit of force constants to given forces (12 atoms, 810 three-phonon q-points): 6.7 min on 16 vCPUs (Intel Xeon).", "Together these used 5.6 vCPU-hours."]}}